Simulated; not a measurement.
{"formula": "BaAgBSe3", "space_group": "C2/m", "property": "electronic permittivity and Born charges", "method": {"name": "HSE06 perturbation theory, with the ions held, on the structure from r²SCAN+rVV10", "program": "dft", "known_error": "In our tests of HSE06 on 19 crystals without moments, the electronic permittivity was typically 2% from the measured one, and at worst 35% too low."}, "notes": ["The indices and the reflectance, at normal incidence, hold well below the gap and above the vibrations, and the polarisability is by Clausius and Mossotti's relation. A single permittivity is a mean over directions, and the single index and the reflectance follow from the mean electronic permittivity. The principal indices are listed lowest first, and the birefringence is their spread.", "Tensors have x along a and y in the plane of a and b, and a Born tensor is that of the atom at its site's listed position, with a row for each direction of the field. An element's sites are numbered in the structure's order.", "The structure's stability wasn't tested in HSE06.", "The remaining notes are on the crystal's structure and ground state.", "r²SCAN+rVV10 puts Cu's and Ag's filled d levels too high, so such a compound's gap is typically 0.6 to 1.1 eV too narrow, and can close."], "caution": "Some of these results are doubtful; see the notes after them.", "structure": {"cell": {"a": 11.781, "b": 6.911, "c": 8.331, "beta": 116.1}, "sites": [["Ag", "4g", 0, 0.2076, 0], ["Ba", "4i", 0.202, 0, 0.7254], ["B", "4i", 0.4607, 0, 0.2658], ["Se", "4i", 0.278, 0, 0.1627], ["Se", "8j", 0.0595, 0.2571, 0.3234]], "relaxed_in": "r²SCAN+rVV10", "starting_structure": "a calculated one from the Alexandria database"}, "values": {"electronic_permittivity": 5.9, "refractive_index": 2.43, "principal_refractive_indices": [2.25, 2.465, 2.561], "birefringence": 0.311, "reflectance_below_the_gap": 0.174, "electronic_polarisability_Å3_per_formula_unit": 22.5, "electronic_permittivity_tensor": [[6.02, 0, 0.23], [0, 6.56, 0], [0.23, 0, 5.12]], "born_charges_e": [{"site": "Ag", "mean": 0.85, "tensor": [[0.97, 0, -0.06], [0, 0.7, 0], [0.01, 0, 0.88]]}, {"site": "Ba", "mean": 2.89, "tensor": [[2.88, 0, 0.24], [0, 3.05, 0], [-0.04, 0, 2.75]]}, {"site": "B", "mean": 1.56, "tensor": [[2.36, 0, 1.1], [0, 2.36, 0], [0.81, 0, -0.04]]}, {"site": "Se1", "mean": -1.88, "tensor": [[-2.73, 0, -0.9], [0, -1.49, 0], [-0.61, 0, -1.44]]}, {"site": "Se2", "mean": -1.71, "tensor": [[-1.74, 0.37, -0.2], [0.5, -2.32, 0.08], [-0.08, 0.38, -1.08]]}]}, "ground_state": {"method": "r²SCAN+rVV10", "program": "dft", "energy_above_hull_meV_per_atom": 52, "magnetic_order": "none"}, "notes_on_the_results": {"notes": ["Those differ slightly, which adds to the error of any difference between the runs, and can by itself fail a check.", "The field's first k-mesh was too coarse, so HSE06's response is from a finer one.", "Where the gap without exact exchange is narrow or closed, as it is here, HSE06's electronic permittivity can be far off."]}, "run_times": {"this_property": ["HSE06 single point (12 atoms, 30 k-points): 30 s on 16 vCPUs (Intel Xeon).", "HSE06 DFPT permittivity and Born charges with their ground state (12 atoms, 30 k-points): 16 min on 32 vCPUs (Intel Xeon).", "r²SCAN DFPT permittivity and Born charges with their ground state (12 atoms, 30 k-points): 2.3 min on 16 vCPUs (Intel Xeon).", "r²SCAN DFPT permittivity and Born charges with their ground state (12 atoms, 72 k-points, further k-points of its own for the field's response): 81 s on 16 vCPUs (AMD EPYC).", "HSE06 DFPT permittivity and Born charges with their ground state (12 atoms, 100 k-points, further k-points of its own for the field's response): 9.9 min on 32 vCPUs (Intel Xeon).", "Together these used 15 vCPU-hours."]}}